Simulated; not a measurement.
{"formula": "Rb2PaBr2Cl4", "space_group": "I4/mmm", "property": "relaxed structure and formation energy", "method": {"name": "r²SCAN+rVV10", "program": "dft", "known_error": "On compounds of Pa to Cm in our tests, with or without rVV10, it missed over 50 measured formation enthalpies by 0.07 to 0.08 eV per atom and 147 volumes by 2.2% on average. Its competing phases and elements may have used any of our builds. Put on one zero, their energies agreed within 0.13 meV per atom in nine of ten, but about one magnetic run in fifty ended in another state."}, "notes": ["A learned potential took the relaxation's first steps, and DFT finished it. No distortion of lower symmetry was looked for, except any that an order of spins or orbitals brings, so the crystal may be unstable against one.", "The values with spin–orbit coupling rest on a further run, with no atom moved and the spins started along c. All the others leave it out. With Pa to Cm we haven't tested the coupling's effect on the formation energy against measurement, and it can differ much between functionals and between programs.", "The hull is built from a list of measured and predicted phases of these elements, in the same method. Most of those were relaxed by a learned potential and then loosely by DFT, which in a few left the potential's cell as it was.", "In our tests the cohesive energies of Th to Cm missed by up to 1 eV per atom.", "The formation energy is relative to bcc Rb, tetragonal Pa, solid Br₂ and Cl₂ molecules.", "Our list of phases has no other structure of this formula, so none was compared.", "Few compounds of Pa have been made, so a missing competing phase is likelier than usual.", "A partly filled 5f shell has several states in r²SCAN, and a calculation can end in one that is up to 0.1 eV per atom above the lowest, with another gap and another ranking of the magnetic orders.", "The moments on protactinium are the spins alone, without the orbital moment, which opposes the spin and is usually as large or larger. The real moments on protactinium, and their order, may be quite different, or they may vanish.", "Protactinium has no stable isotope, so this crystal is radioactive.", "With spin–orbit coupling a gap in r²SCAN+rVV10 is usually too narrow, so it needn't be nearer the real one than the gap without.", "r²SCAN+rVV10 can choose the wrong magnetic order, or give one to a crystal that really has none."], "caution": "Some of these results are doubtful; see the notes after them.", "values": {"formation_energy_eV_per_atom": -2.201, "energy_above_hull_meV_per_atom": 10, "cohesive_energy_eV_per_atom": 4.06, "band_gap_eV": 1.27, "gap_is_direct": true, "least_direct_gap_eV": 1.27, "density_g_per_cm3": 3.98, "volume_Å3_per_atom": 32.58, "magnetic_order": "ferromagnetic", "kind_of_order_is_decided_in_this_method": false, "net_moment_μB_per_formula_unit": 1.0, "formation_energy_with_spin_orbit_eV_per_atom": -2.199, "band_gap_with_spin_orbit_eV": 1.09, "dimensions_of_bonding": 3, "is_polar": false, "nearest_neighbours_Å": {"Pa–Cl": 2.62, "Pa–Br": 2.8, "Rb–Br": 3.69}, "neighbours": {"Rb": "4 Br at 3.69 Å and 8 Cl at 3.75 Å [RbBr₄Cl₈ cuboctahedron]", "Pa": "4 Cl at 2.62 Å and 2 Br at 2.80 Å [PaCl₄Br₂ octahedron]", "Br": "1 Pa at 2.80 Å and 4 Rb at 3.69 Å", "Cl": "1 Pa at 2.62 Å and 4 Rb at 3.75 Å"}, "lowest_mixture_of_other_formulas": [{"formula": "Rb2PaCl6", "space_group": "P6_3mc", "share_of_atoms": 0.667, "formation_energy_eV_per_atom": -2.368, "structure_is_by_analogy": true}, {"formula": "Rb2PaBr6", "space_group": "P2_1/c", "share_of_atoms": 0.333, "formation_energy_eV_per_atom": -1.897, "structure_is_from": "Alexandria"}], "energy_above_that_mixture_meV_per_atom": 10}, "structure": {"cell": {"a": 7.378, "c": 10.771}, "sites": [["Rb", "4d", 0, 0.5, 0.25], ["Pa", "2a", 0, 0, 0], ["Br", "4e", 0, 0, 0.2602], ["Cl", "8h", 0.2516, 0.2516, 0]], "relaxed_in": "r²SCAN+rVV10", "before_relaxation": {"source": "a calculated one from the Alexandria database", "space_group": "I4/mmm", "cell": {"a": 7.67, "c": 11.148}, "sites": [["Rb", "4d", 0, 0.5, 0.25], ["Pa", "2a", 0, 0, 0], ["Br", "4e", 0, 0, 0.2535], ["Cl", "8h", 0.2431, 0.2431, 0]]}}, "notes_on_the_results": {"notes": ["Another state ties with parallel spins, which are shown by convention.", "The magnetic order is undecided, since the lowest states are too close to rank with confidence. The spins lie 7.4 Å or more apart and hardly couple, so they would be paramagnetic at all but the lowest temperatures.", "The gap depends on the order: in r²SCAN+rVV10 and on the same k-points, another state, with opposed spins and no net moment, has a gap that is 0.08 eV wider.", "The band gap is direct, at the zone-boundary point k = (0.5, 0, 0.5). Both edges of the gap belong to the majority spin. The valence bands are as high at the zone-boundary point k = (0.5, 0.5, 0.5), to within 0.01 eV. r²SCAN puts the filled 5f levels of protactinium too high and the empty ones too low, so the real gap may be much wider than r²SCAN's, as it was by 1.5 to 2 eV in our tests of three dioxides. Here k is in the reciprocal axes of the conventional cell."]}, "run_times": {"relaxation_and_ground_state": ["The learned potential PET-MAD, first guess at the structure, which DFT may not use (9 atoms): 8 s on 4 vCPUs (AMD EPYC).", "r²SCAN+rVV10 single point, 8 runs: from 7 s (9 atoms, 3×3×3 k-mesh, light settings) to 27 s (9 atoms, 5×5×5 k-mesh, spin-polarised) on 4 vCPUs (Intel Xeon), summing to 1.9 min.", "r²SCAN+rVV10 single point, 3 runs (18 atoms, spin-polarised): from 7 s (64 k-points) to 17 s (32 k-points, light settings) on 16 vCPUs, summing to 35 s.", "r²SCAN+rVV10 relaxation (9 atoms, 3×3×3 k-mesh, spin-polarised, 5 steps): 25 s on 4 vCPUs (Intel Xeon).", "r²SCAN+rVV10 single point with band energies, 2 runs (9 atoms, 128 k-points, spin-polarised): 16 s (bands at 42 k-points) and 16 s (bands at 40 k-points) on 16 vCPUs (Intel Xeon).", "r²SCAN+rVV10 single point with band energies (9 atoms, 3×3×3 k-mesh, bands at 13 k-points, spin-polarised): 14 s on 4 vCPUs (Intel Xeon).", "r²SCAN+rVV10+SOC single point with band energies, 2 runs (9 atoms, 3×3×3 k-mesh): 13 s (bands at 13 k-points) and 14 s (with a search for the band edges over many further k-points) on 16 vCPUs (Intel Xeon).", "Together these used 36 vCPU-minutes."]}}